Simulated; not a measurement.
{"formula": "Li2O2", "space_group": "P-62m", "property": "effective masses", "method": {"name": "r²SCAN without spin–orbit coupling or phonons, as the bare bands' conductivity masses, averaged over each edge's carriers at 300 K", "program": "The DFT code and BoltzTraP2 26.3.1", "known_error": "In our tests against HSE06 with spin–orbit coupling, r²SCAN's mean masses were 8% off for the electrons of 12 semiconductors and 13% off for the holes of nine, which were mostly too light."}, "notes": ["A carrier's mass is the harmonic mean over directions.", "The distance to the next band is the least at one k-point, among the states within 0.1 eV of the edge.", "The remaining notes are on the crystal's structure and ground state.", "The gap in r²SCAN is typically 20 to 30% too narrow, by our tests."], "caution": "The crystal's structure or ground state is in some doubt; see the notes after the results.", "values": {"electron_mass_mₑ": 0.8, "electron_masses_by_direction_mₑ": {"in the ab plane": 14, "along c": 0.28}, "electron_density_of_states_mass_mₑ": 3.1, "effective_density_of_conduction_states_at_300_K_per_cm3": 1.4e+20, "conduction_bottom_at": "A", "distance_to_the_next_conduction_band_eV": 0.07, "hole_mass_mₑ": 2.3, "hole_masses_by_direction_mₑ": {"in the ab plane": 3.4, "along c": 1.4}, "hole_density_of_states_mass_mₑ": 3.9, "effective_density_of_valence_states_at_300_K_per_cm3": 1.9e+20, "valence_top_at": "Γ", "distance_to_the_next_valence_band_eV": 0.0}, "structure": {"cell": {"a": 5.306, "c": 3.953}, "sites": [["Li", "3f", 0.311, 0, 0], ["Li", "3g", 0.6449, 0, 0.5], ["O", "2e", 0, 0, 0.3097], ["O", "4h", "1/3", "2/3", 0.1917]], "relaxed_in": "r²SCAN", "starting_structure": "a guess, made by putting other elements into another crystal's structure, and relaxing or resizing it with learned potentials"}, "ground_state": {"method": "r²SCAN", "program": "dft", "energy_above_hull_meV_per_atom": 14, "magnetic_order": "none"}, "notes_on_the_results": {"notes": ["Two bands meet at the valence top.", "The remaining notes are on the crystal's structure and ground state.", "The crystal lies 14 meV per atom above another structure of this formula, one from the Materials Project in space group P6_3/mmc."]}, "run_times": {"this_property": ["r²SCAN single point with band energies, 2 runs (12 atoms, 150 k-points): 8 s (bands at 60 k-points) and 10 s (bands at 111 k-points) on 4 vCPUs (AMD EPYC).", "r²SCAN single point with band energies, 4 runs (12 atoms, 150 k-points): from 3 s (bands at 224 k-points) to 7 s (bands at 320 k-points) on 16 vCPUs (AMD EPYC), summing to 22 s.", "BoltzTraP2, band interpolation and Boltzmann transport (12 atoms, 6 bands, 596 irreducible k-points): 65 s on 4 vCPUs (AMD EPYC).", "Together these used 11 vCPU-minutes."]}}